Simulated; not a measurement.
{"formula": "V5Mo4Ni", "space_group": "P4/mmm", "property": "Bader charges", "method": {"name": "r²SCAN, with Bader's analysis of the density", "program": "our DFT code", "known_error": "In our tests on over 100 crystals, our DFT code's and VASP's mean charges of an element differed by 0.01 e in the median, and by about 0.3 e at most, in perchlorates, where our DFT code's match a calculation with all the electrons."}, "notes": ["Sites are numbered by element in the order of the structure's list, and are given only where an element's atoms differ by 0.05 e or more.", "A Bader charge is not an oxidation state: in a salt it's usually smaller, and in an alloy it also counts how the atoms share the space.", "Our own script averages the atoms' charges, and gives any maximum of the density on a bond between two like atoms of a non-metal or metalloid to those atoms.", "Electrons between the atoms, as in an electride, count as an atom's unless the density has a maximum there.", "The remaining notes are on the crystal's structure and ground state.", "r²SCAN can give a metal moments that are too large, or that the real one lacks, and can choose the wrong order."], "caution": "The crystal's structure or ground state is in some doubt; see the notes after the results.", "structure": {"cell": {"a": 3.053, "c": 14.92}, "sites": [["V", "1a", 0, 0, 0], ["V", "2g", 0, 0, 0.2058], ["V", "2g", 0, 0, 0.4062], ["Mo", "2h", 0.5, 0.5, 0.1023], ["Mo", "2h", 0.5, 0.5, 0.3082], ["Ni", "1d", 0.5, 0.5, 0.5]], "relaxed_in": "r²SCAN", "starting_structure": "a calculated one from the Alexandria database"}, "values": {"mean_charges_e": {"V": 0.71, "Mo": -0.64, "Ni": -0.97}, "charges_of_unlike_sites_e": {"V1": 0.64, "V2": 0.66, "V3": 0.79}, "mean_basin_volumes_Å3": {"V": 10.7, "Mo": 17.7, "Ni": 14.9}}, "ground_state": {"method": "r²SCAN", "program": "our DFT code", "energy_above_hull_meV_per_atom": 47, "magnetic_order": "ferromagnetic", "kind_of_order_is_decided_in_this_method": false}, "notes_on_the_results": {"notes": ["The remaining notes are on the crystal's structure and ground state.", "The magnetic order is undecided, since the lowest states are too close to rank with confidence."]}, "run_times": {"this_property": ["Our DFT code, r²SCAN single point with Bader charges (10 atoms, 676 k-points, spin-polarised): 33 s on 16 vCPUs (AMD EPYC)."]}}